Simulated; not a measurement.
{"property": "binding energies and charge levels of a defect pair", "host": "α-quartz SiO₂", "formula": "SiO2", "space_group": "P3_221", "defect": "C on a site of O next to an interstitial Li", "symbol": "C_O–Li_i", "method": "The defects' values and the gaps are calculated by DFT, and not measured. The main ones are the hybrid HSE06's, with PBE0's and r²SCAN's beside them where those were obtained. The program is the DFT code, a plane-wave PAW code, at 420 eV, with one mean-value k-point in each supercell. In every functional the cell is held at r²SCAN's lattice, and the host's sites and the distances between them are r²SCAN's. At each charge r²SCAN relaxed many starts in the small cell (sites, bonds made or broken, spins and random moves), and the best of those in the main cell. HSE06 then relaxed the best few at the charges that might be stable, with further starts where a carrier might settle on one atom. PBE0, whose gap is wider, relaxed HSE06's lowest states again. Charged cells have Kumagai and Oba's correction (Phys. Rev. B 89, 195205), by our own code, with the static permittivity. Band edges are the perfect crystal's in the same functional, a hybrid's from a coarse mesh plus r²SCAN's change to a fine one, and they aren't shifted to the measured gap. As a check of the size, r²SCAN's lowest structures were relaxed again in the large cell. There is no spin–orbit coupling, dispersion term or vibrational energy. Each run's spin is collinear and fixed. Open shells with no net spin were tried only on dangling bonds in a covalent crystal, or where some moments had turned over by themselves. Holes on separate anions were mostly tried only with parallel spins, so their net spin is undecided.", "known_error": "Against 60 measured levels of pairs, most of them in Si and none a deep one in an oxide, this method's HSE06 missed by 0.09 eV on average and by at most 0.42, so close levels or spins may be in the wrong order, and 14 of the 60 came out metastable or at or beyond a band's edge. Against 18 measured binding energies HSE06 missed by 0.21 eV on average and by at most 0.74, nearly always binding too strongly. Other functionals' values weren't checked against measurements. Levels in wide-gap oxides and nitrides are probably less sure, since they move with the share of exact exchange. The large cell moved about 95% of r²SCAN's levels and bindings by 0.09 eV or less, though it tends to move a layered host's further. Searching 61 defects again, with three times the random moves, found a lower state in HSE06 for 5 of them, by 0.2 to 0.5 eV, and at 7 of 183 stable charges.", "definitions": "The two parts are nearest neighbours of their kinds of site, and an interstitial lies beside its partner or on an atom beside it. A binding energy is the separate parts' energy less the pair's, so it's positive where they attract. At a fixed charge the parts share it in the cheapest way that their counted states allow, which may leave a hole (h⁺) or an electron (e⁻) to the crystal. At a given Fermi level each has its own stable charge, and electrons come and go at that level. A neutral defect is the lowest of its neutral state and its charged ones with their carriers given to the crystal, at the band's edge or self-trapped. Each charge has the lowest sites, shape and spin that were found for it, so a level may join states on unlike sites. Levels are thermodynamic. Stable charges, structures and unlabelled values are HSE06's. A level at or just beyond an edge is of a localised state, and may lie inside the real gap, above all where HSE06's is too narrow. Another functional's values are for the same charges, from its own valence band, and may lie outside its own gap. They're left out where no such state was obtained in it, or its lowest isn't counted. A state isn't counted if a carrier has over 30% of its weight spread on the far half of the atoms, so shallow, hydrogen-like levels are missing, and such a donor or acceptor shows as charged across the gap. Nor is one in which the host breaks down at an extreme charge, by joining its anions with more holes than the parts bring or by further atoms leaving their sites, though most that have a milder charge's shape do count, as do most pairs with v_O at +2. Such states weren't searched in full. A state's energy is its cell's less the perfect cell's, with its electrons exchanged at the valence band's top and no reservoir for its atoms. Its nearest atoms are in Å from its middle. An atom's moment is the spin in its share of the cell, which can be a neighbour's dangling bond's. A small v is a vacancy.", "notes_with_values_in_HSE06_unless_they_name_another_method": ["Some of these results are doubtful; see the notes after them."], "band_gap_eV": {"HSE06": 7.78, "PBE0": 8.55, "r2SCAN": 6.6}, "binding_energies": {"at_fixed_charge": [{"reaction": "C_O(+2) + Li_i(+1) → C_O–Li_i(+3)", "doubt": "Undecided, since in HSE06 it would move by +0.3 eV with the rearranged states that aren't counted.", "binding_eV": {"HSE06": -1.68, "PBE0": -1.69, "r2SCAN": -1.71, "r2SCAN_in_the_large_cell": -1.58}}, {"reaction": "C_O(0) + Li_i(+1) → C_O–Li_i(+1)", "binding_eV": {"HSE06": -0.2, "PBE0": -0.2, "r2SCAN": -0.19, "r2SCAN_in_the_large_cell": -0.2}}, {"reaction": "C_O(-1) + Li_i(+1) → C_O–Li_i(0)", "binding_eV": {"HSE06": 1.7, "PBE0": 1.7, "r2SCAN": 1.69, "r2SCAN_in_the_large_cell": 1.68}}, {"reaction": "C_O(-2) + Li_i(+1) → C_O–Li_i(-1)", "binding_eV": {"HSE06": 3.05, "PBE0": 3.05, "r2SCAN": 3.05, "r2SCAN_in_the_large_cell": 2.98}}], "by_fermi_level_in_HSE06": [{"fermi_level": "the valence band's top", "reaction": "C_O(+2) + Li_i(+1) → C_O–Li_i(+3)", "doubt": "Undecided, since in HSE06 it would move by -0.5 eV with the rearranged states that aren't counted.", "binding_eV": {"HSE06": -1.68}}, {"fermi_level": "mid-gap", "reaction": "C_O(0) + Li_i(+1) + e⁻ → C_O–Li_i(0)", "binding_eV": {"HSE06": 0.49}}, {"fermi_level": "the conduction band's bottom", "reaction": "C_O(-2) + Li_i(-1) → C_O–Li_i(-1) + 2 e⁻", "binding_eV": {"HSE06": 1.01}}], "between_neutral_defects_in_HSE06": {"binding_eV": {"HSE06": 4.03}, "with_their_carriers_in_the_crystal": []}}, "stable_charges_in_HSE06": [3, 1, 0, -1], "charge_transition_levels": [{"transition": "(+3/+1)", "above_valence_band_eV": {"HSE06": 1.22, "PBE0": 1.6, "r2SCAN": 0.23, "r2SCAN_in_the_large_cell": 0.31}, "below_conduction_band_in_HSE06_eV": 6.57}, {"transition": "(+1/0)", "above_valence_band_eV": {"HSE06": 3.21, "PBE0": 3.6, "r2SCAN": 2.35, "r2SCAN_in_the_large_cell": 2.38}, "below_conduction_band_in_HSE06_eV": 4.58}, {"transition": "(0/-1)", "above_valence_band_eV": {"HSE06": 4.33, "PBE0": 4.73, "r2SCAN": 3.53, "r2SCAN_in_the_large_cell": 3.53}, "below_conduction_band_in_HSE06_eV": 3.45}], "levels_of_metastable_charges_between": [{"transition": "(+3/+2)", "above_valence_band_eV": {"HSE06": 1.46, "r2SCAN": 0.57}, "below_conduction_band_in_HSE06_eV": 6.32}, {"transition": "(+2/+1)", "above_valence_band_eV": {"HSE06": 0.97, "r2SCAN": -0.1}, "below_conduction_band_in_HSE06_eV": 6.81}], "parts_alone": {"C_O": {"stable_charges_in_HSE06": [2, 0, -1, -2], "charge_transition_levels": [{"transition": "(+2/0)", "above_valence_band_eV": {"HSE06": 1.96, "PBE0": 2.35, "r2SCAN": 0.99, "r2SCAN_in_the_large_cell": 1.0}, "below_conduction_band_in_HSE06_eV": 5.82}, {"transition": "(0/-1)", "above_valence_band_eV": {"HSE06": 5.11, "PBE0": 5.51, "r2SCAN": 4.23, "r2SCAN_in_the_large_cell": 4.25}, "below_conduction_band_in_HSE06_eV": 2.68}, {"transition": "(-1/-2)", "above_valence_band_eV": {"HSE06": 5.67, "PBE0": 6.07, "r2SCAN": 4.89, "r2SCAN_in_the_large_cell": 4.83}, "below_conduction_band_in_HSE06_eV": 2.11}], "levels_of_metastable_charges_between": [{"transition": "(+2/+1)", "above_valence_band_eV": {"HSE06": 2.23, "PBE0": 2.62, "r2SCAN": 1.33, "r2SCAN_in_the_large_cell": 1.32}, "below_conduction_band_in_HSE06_eV": 5.55}, {"transition": "(+1/0)", "above_valence_band_eV": {"HSE06": 1.69, "PBE0": 2.08, "r2SCAN": 0.66, "r2SCAN_in_the_large_cell": 0.67}, "below_conduction_band_in_HSE06_eV": 6.1}]}, "Li_i": {"stable_charges_in_HSE06": [1, -1], "charge_transition_levels": [{"transition": "(+1/-1)", "above_valence_band_eV": {"HSE06": 6.76, "PBE0": 7.16, "r2SCAN": 5.89, "r2SCAN_in_the_large_cell": 5.89}, "below_conduction_band_in_HSE06_eV": 1.02}], "levels_of_metastable_charges_between": [{"transition": "(+1/0)", "above_valence_band_eV": {"HSE06": 7.43, "r2SCAN": 6.48}, "below_conduction_band_in_HSE06_eV": 0.35}, {"transition": "(0/-1)", "above_valence_band_eV": {"HSE06": 6.1, "r2SCAN": 5.29}, "below_conduction_band_in_HSE06_eV": 1.69}]}}, "states": [{"method": "HSE06", "charge": 4, "stable_for_fermi_levels_eV": null, "net_spin_μB": 1, "structure": "One Si lies between the sites, with 3 O at 1.54 to 1.72 Å, 1 C at 2.04 Å and 1 Si at 2.45 Å. One O lies between the sites, with 1 C at 1.18 Å, 1 Si at 2.04 Å and 1 O at 2.59 Å. One Li lies between the sites, with 4 O at 1.92 to 1.99 Å and 1 Si at 2.53 Å. One C lies 0.42 Å from a 2-fold site of O, with 1 O at 1.18 Å and 2 Si at 2.04 to 2.12 Å. A 4-fold site of Si is empty, 1.28 Å from the Si, 1.49 Å from the O and 5.76 Å from the Li. A 2-fold site of O is empty, 2.77 Å from the Si, 1.43 Å from the O and 4.66 Å from the Li. The two empty sites are 1.61 Å apart. Its largest moments, in μB, are 0.34 on C, 0.26 on O and 0.12 on Si.", "energy_eV": {"HSE06": 110.672}, "of_which_Kumagai_Oba_correction_eV": 5.434}, {"method": "HSE06", "charge": 3, "stable_for_fermi_levels_eV": [0.0, 1.22], "net_spin_μB": 0, "structure": "One Si lies between the sites, with 3 O at 1.55 to 1.78 Å, 1 C at 1.91 Å and 1 Si at 2.46 Å. One O lies between the sites, with 1 C at 1.25 Å and 1 Si at 1.76 Å. One Li lies between the sites, with 4 O at 1.92 to 1.98 Å and 2 Si at 2.55 to 2.61 Å. One C lies 0.44 Å from a 2-fold site of O, with 1 O at 1.25 Å and 2 Si at 1.91 to 1.95 Å. A 4-fold site of Si is empty, 1.18 Å from the Si, 1.51 Å from the O and 5.59 Å from the Li. A 2-fold site of O is empty, 2.67 Å from the Si, 1.47 Å from the O and 4.46 Å from the Li. The two empty sites are 1.61 Å apart.", "energy_eV": {"HSE06": 109.386}, "of_which_Kumagai_Oba_correction_eV": 3.113, "nearest_atoms": ["Si -1.30 -0.48 1.93", "O -0.32 -0.18 -0.51", "Li 2.89 1.91 -2.71", "C -1.44 -0.19 0.04", "Si 1.40 -0.11 -0.90", "O -0.52 0.74 2.48", "O -0.82 -2.02 1.85", "O 2.45 -0.01 0.28", "O -2.55 -1.00 3.08", "O 4.35 0.84 -3.35", "O 4.37 2.92 -2.02", "O 1.34 1.29 -1.71", "Si -3.15 -0.23 -0.89", "O 1.40 2.50 -3.87", "O 5.10 -0.42 -0.11"], "next_state_found": {"method": "HSE06", "higher_by_eV": {"HSE06": 0.73}, "net_spin_μB": 0, "structure": "One Si lies between the sites, with 3 O at 1.55 to 1.75 Å, 1 C at 1.91 Å and 1 Si at 2.49 Å. One O lies between the sites, with 1 C at 1.25 Å and 1 Si at 1.83 Å. One C lies 0.41 Å from a 2-fold site of O, with 1 O at 1.25 Å and 2 Si at 1.91 to 1.95 Å. One Li lies between the sites, with 3 O at 1.89 to 1.93 Å and 1 Si at 2.55 Å. A 4-fold site of Si is empty, 1.21 Å from the Si, 1.45 Å from the O and 1.23 Å from the C. A 2-fold site of O is empty, 2.72 Å from the Si, 1.37 Å from the O and 2.31 Å from the C. The two empty sites are 1.61 Å apart."}}, {"method": "HSE06", "charge": 2, "stable_for_fermi_levels_eV": null, "net_spin_μB": 1, "structure": "One Si lies between the sites, with 3 O at 1.57 to 1.85 Å, 1 C at 1.82 Å and 1 Si at 2.47 Å. One O lies between the sites, with 1 C at 1.36 Å and 1 Si at 1.62 Å. One Li lies between the sites, with 4 O at 1.90 to 1.99 Å and 2 Si at 2.56 to 2.59 Å. One C lies 0.41 Å from a 2-fold site of O, with 1 O at 1.36 Å and 2 Si at 1.82 to 1.85 Å. A 4-fold site of Si is empty, 1.11 Å from the Si, 1.44 Å from the O and 5.55 Å from the Li. A 2-fold site of O is empty, 2.61 Å from the Si, 1.32 Å from the O and 4.42 Å from the Li. The two empty sites are 1.61 Å apart. Its largest moments, in μB, are 0.72 on C and 0.14 on O.", "energy_eV": {"HSE06": 110.845}, "of_which_Kumagai_Oba_correction_eV": 1.41}, {"method": "HSE06", "charge": 1, "stable_for_fermi_levels_eV": [1.22, 3.21], "net_spin_μB": 2, "structure": "One Li lies between the sites, with 3 O at 1.90 to 1.99 Å, 1 C at 2.29 Å and 1 Si at 2.58 Å. One C lies on a 2-fold site of O, with 2 Si at 1.81 Å and 1 Li at 2.29 Å. Those two atoms are 2.29 Å apart. Its largest moments, in μB, are 1.63 on C.", "energy_eV": {"HSE06": 111.82}, "of_which_Kumagai_Oba_correction_eV": 0.414, "nearest_atoms": ["Li -0.79 0.69 0.46", "C 0.79 -0.69 -0.46", "Si 1.85 0.57 0.29", "Si 0.61 -1.95 -1.74", "O 0.78 1.66 0.90", "O -2.32 -0.18 1.28", "O -2.25 1.14 -0.82"], "next_state_found": {"method": "HSE06", "higher_by_eV": {"HSE06": 1.49}, "net_spin_μB": 2, "structure": "One Si lies between the sites, with 3 O at 1.60 to 1.66 Å and 1 C at 1.85 Å. One Li lies between the sites, with 4 O at 1.91 to 2.07 Å. One C lies 0.43 Å from a 2-fold site of O, with 3 Si at 1.83 to 1.85 Å. A 4-fold site of Si is empty, 1.34 Å from the Si, 2.31 Å from the Li and 3.19 Å from the C. Its largest moments, in μB, are 0.91 on O and 0.81 on C."}}, {"method": "HSE06", "charge": 0, "stable_for_fermi_levels_eV": [3.21, 4.33], "net_spin_μB": 1, "structure": "One Si lies between the sites, with 3 O at 1.60 to 1.66 Å and 1 C at 1.86 Å. One Li lies between the sites, with 4 O at 1.74 to 2.16 Å. One C lies 0.44 Å from a 2-fold site of O, with 3 Si at 1.83 to 1.86 Å. A 4-fold site of Si is empty, 1.32 Å from the Si, 2.17 Å from the Li and 3.18 Å from the C. Its largest moments, in μB, are 0.81 on C.", "energy_eV": {"HSE06": 115.026}, "of_which_Kumagai_Oba_correction_eV": 0, "nearest_atoms": ["Si -0.67 -0.06 0.12", "Li 2.25 0.51 -0.74", "C -1.65 -1.02 1.38", "O -1.04 -0.67 -1.31", "O -1.00 1.51 0.15", "O 0.92 -0.28 0.51", "O 1.17 1.12 -1.96", "Si -0.83 -1.73 2.85", "Si -3.38 -1.41 0.95", "O 4.00 -0.53 -1.39", "O 3.98 1.63 -0.10"], "next_state_found": {"method": "HSE06", "higher_by_eV": {"HSE06": 0.22}, "net_spin_μB": 1, "structure": "One Li lies between the sites, with 3 O at 1.98 to 2.04 Å, 1 C at 2.00 Å and 2 Si at 2.54 to 2.60 Å. One C lies on a 2-fold site of O, with 2 Si at 1.75 Å and 1 Li at 2.00 Å. Those two atoms are 2.00 Å apart. Its largest moments, in μB, are 0.79 on C."}}, {"method": "HSE06", "charge": -1, "stable_for_fermi_levels_eV": [4.33, 7.78], "net_spin_μB": 0, "structure": "One Si lies between the sites, with 3 O at 1.63 to 1.69 Å and 1 C at 1.77 Å. One Li lies between the sites, with 4 O at 1.73 to 2.22 Å. One C lies 0.43 Å from a 2-fold site of O, with 3 Si at 1.75 to 1.77 Å. A 4-fold site of Si is empty, 1.43 Å from the Si, 2.11 Å from the Li and 3.19 Å from the C.", "energy_eV": {"HSE06": 119.356}, "of_which_Kumagai_Oba_correction_eV": 0.288, "nearest_atoms": ["Si -0.71 -0.08 0.17", "Li 2.21 0.51 -0.75", "C -1.61 -1.02 1.37", "O -1.00 -0.55 -1.36", "O -0.93 1.54 0.10", "O 0.94 -0.25 0.48", "O 1.29 1.12 -2.08", "Si -0.83 -1.68 2.78", "Si -3.28 -1.39 0.96", "O 4.03 -0.50 -1.42", "O 4.00 1.66 -0.12"], "next_state_found": {"method": "HSE06", "higher_by_eV": {"HSE06": 0.05}, "net_spin_μB": 0, "structure": "One Si lies between the sites, with 3 O at 1.63 to 1.69 Å and 1 C at 1.77 Å. One Li lies between the sites, with 4 O at 1.74 to 2.23 Å. One C lies 0.42 Å from a 2-fold site of O, with 3 Si at 1.75 to 1.77 Å. A 4-fold site of Si is empty, 1.43 Å from the Si, 2.10 Å from the Li and 3.20 Å from the C."}}], "search": {"charges_tried": [-3, -2, -1, 0, 1, 2, 3, 4, 5], "r2SCAN_relaxations_in_the_small_cell": 612, "r2SCAN_relaxations_in_the_main_cell": 57, "HSE06_relaxations": 19}, "host_crystal": {"lattice": "relaxed in r²SCAN", "primitive_cell_Å": ["4.9208 0.0000 0.0000", "-2.4604 4.2615 0.0000", "0.0000 0.0000 5.4165"], "atoms_Å": ["Si 2.3079 0.0000 3.6110", "Si -1.1539 1.9987 1.8055", "Si 1.3064 2.2628 0.0000", "O -1.0889 3.1153 2.9720", "O 0.3069 1.7608 1.1665", "O 0.7820 3.6469 4.7775", "O 3.2424 0.6146 2.4444", "O 1.3715 1.1462 4.2499", "O 2.7673 2.5007 0.6389"], "static_permittivity_in_r2SCAN_xx_yy_zz": [4.4, 4.4, 4.6], "supercells": {"small": {"atoms": 72, "nearest_image_Å": 10.1}, "main": {"atoms": 144, "nearest_image_Å": 13, "matrix": [[-2, 1, 0], [-2, -3, 0], [2, 1, 2]], "k_point": [0.23, -0.23, -0.25]}, "large": {"atoms": 288, "nearest_image_Å": 16.9}}}, "notes_on_the_results": {"notes_with_values_in_HSE06_unless_they_name_another_method": ["C_O–Li_i(+3) has more of the host's atoms off their sites than at -1, so its further carriers may be held by the rearranged host as much as by the defect.", "C_O–Li_i(+3) has a charge correction of 3.1 eV, so its energy is less sure.", "C_O–Li_i(+3) fits a point charge poorly, so its correction may be off by 0.2 eV, by a rough estimate.", "C_O–Li_i(+1) was, in r²SCAN, 0.19 eV lower with its parts further apart, which isn't counted.", "C_O–Li_i(+3) has a state in which atoms of the host have joined or left their sites, which isn't counted, whether the host or a guest holds the further holes. It would lie under the less positive charges for a Fermi level below 1.38 eV. The state that is given lies 0.32 eV above it.", "C_O–Li_i(+4) has a state in which atoms of the host have joined or left their sites, which isn't counted, whether the host or a guest holds the further holes. It would lie under the less positive charges for a Fermi level below 0.43 eV.", "C_O–Li_i(+5) has a state in which atoms of the host have joined or left their sites, which isn't counted, whether the host or a guest holds the further holes. It would lie under the less positive charges for a Fermi level below 1.00 eV.", "C_O(+3) has a state in which atoms of the host have joined or left their sites, which isn't counted, whether the host or a guest holds the further holes. It would lie under the less positive charges for a Fermi level below 0.35 eV.", "C_O(+4) has a state in which atoms of the host have joined or left their sites, which isn't counted, whether the host or a guest holds the further holes. It would lie under the less positive charges for a Fermi level below 1.23 eV.", "Li_i(-1) has more of the host's atoms off their sites than at +1, so its further carriers may be held by the rearranged host as much as by the defect."]}, "run_times": ["search of many r²SCAN relaxations, four at a time, in the small cell, 13 runs (72 to 73 atoms): 864 to 1,944 s each on 16 vCPUs (AMD EPYC).", "r²SCAN relaxation, in the main cell, 58 runs: 29 to 370 s each on 8 vCPUs (AMD EPYC, Intel Xeon).", "HSE06 band edges, in the primitive cell (9 atoms): 14 s on 32 vCPUs (AMD EPYC).", "r²SCAN band edges, in the primitive cell, 2 runs (9 atoms): 5 to 16 s each on 32 vCPUs (AMD EPYC).", "HSE06 relaxation, in the main cell, 20 runs: 5 to 18 s each on one H100.", "r²SCAN relaxation, in the large cell: 27 s on 32 vCPUs (AMD EPYC).", "r²SCAN relaxation, in the large cell, 4 runs: 6 to 9 s each on one H100.", "PBE0 relaxation, in the main cell, 5 runs: 5 to 7 s each on one H100.", "PBE0 band edges, in the primitive cell (9 atoms): 12 s on 32 vCPUs (AMD EPYC)."]}